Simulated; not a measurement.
{"formula": "AlUTiO6", "space_group": "P-31c", "property": "band gap", "method": {"name": "HSE06, without phonons or spin–orbit coupling", "program": "dft", "known_error": "We have no test on such magnets, and in our tests on four magnetic dioxides of actinides HSE06 missed the measured gap by 0.3 eV on average."}, "notes": ["Spin–orbit coupling, which is left out, splits a partly filled f shell, and may change this gap markedly.", "The remaining notes are on the crystal's structure and ground state.", "The ground state's moments on uranium are the spins alone, without the orbital moments that spin–orbit coupling brings. The real moments on uranium, and their order, may be quite different, or they may vanish.", "r²SCAN+U can choose the wrong magnetic order, or give one to a crystal that really has none."], "structure": {"cell": {"a": 4.978, "c": 9.406}, "sites": [["Al", "2c", "1/3", "2/3", 0.25], ["U", "2b", 0, 0, 0], ["Ti", "2d", "2/3", "1/3", 0.25], ["O", "12i", 0.0081, 0.356, 0.1378]], "relaxed_in": "r²SCAN+U (U = 1 eV on uranium and 1.4 eV on Ti)", "starting_structure": "a calculated one from the Alexandria database"}, "values": {"band_gap_eV": 3.55, "gap_type": "indirect", "valence_top_at": "Γ", "conduction_bottom_at": "M", "least_direct_gap_eV": 3.65, "least_direct_gap_at": "M", "band_gap_with_spin_orbit_eV": null, "sizes_of_the_largest_moments_within_atomic_spheres_μB": {"U": 0.91}}, "ground_state": {"method": "r²SCAN+U", "program": "dft", "energy_above_hull_meV_per_atom": 5, "band_gap_eV": 2.26, "band_gap_with_spin_orbit_eV": 2.08, "magnetic_order": "antiferromagnetic"}, "notes_on_the_results": {"notes": ["HSE06 with spin–orbit coupling isn't set up here for magnets. The change that the coupling makes in r²SCAN+U would leave a gap of 3.37 eV, but what it does to this partly filled shell there needn't hold in HSE06."]}, "run_times": {"this_property": ["HSE06 single point with band energies, 2 runs (18 atoms, 48 k-points, bands at 2 k-points, spin-polarised): 1.8 to 2.6 min each on 16 vCPUs (Intel Xeon).", "PBEsol+U single point, 2 runs (18 atoms, 18 k-points, spin-polarised): 11 to 15 s each on 4 vCPUs (Intel Xeon).", "PBEsol+U search for the lowest filling of the orbitals (18 atoms, 18 k-points, spin-polarised, light settings): 67 s on 4 vCPUs (Intel Xeon).", "Together these used 76 vCPU-minutes."]}}